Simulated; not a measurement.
{"formula": "Ti2Ta5", "space_group": "I4/mmm", "property": "electric field gradients and quadrupole couplings", "method": {"name": "r²SCAN", "program": "dft", "known_error": "In our tests on 74 crystals, none a known magnet or with a U, 83 quadrupole couplings lay typically 10% from the measured ones, but small ones can be far off, and in four salts with nearly degenerate d orbitals Fe's Mössbauer splittings were mostly 1.6 to 3 times too large."}, "notes": ["The gradients are for atoms at rest. Vzz is the tensor's principal value of largest size. A coupling is the size of eQVzz/h, for the isotope's tabulated quadrupole moment Q (Stone, IAEA, INDC(NDS)-0833, 2021). A site's number counts its element's sites in the structure's order.", "Spin–orbit coupling is left out, which can move the gradients at and beside Ta. In our tests it moved some heavy elements' by next to nothing, and Bi's in Bi₂Se₃ by over half.", "The gradients are those of the magnetic state, whose order, uneven filling of the orbitals or slight distortion can give a site a gradient or an asymmetry that the structure's symmetry forbids. Where it makes a site's atoms differ, the largest is given. An NQR line leaves out the hyperfine field of that order, which would split it.", "The remaining notes are on the crystal's structure and ground state.", "r²SCAN can give a metal moments that are too large, or that the real one lacks, and can choose the wrong order."], "caution": "Some of these results are doubtful; see the notes after them.", "structure": {"cell": {"a": 3.307, "c": 22.938}, "sites": [["Ti", "4e", 0, 0, 0.2865], ["Ta", "2a", 0, 0, 0], ["Ta", "4e", 0, 0, 0.1428], ["Ta", "4e", 0, 0, 0.4277]], "relaxed_in": "r²SCAN", "starting_structure": "a calculated one from the Alexandria database"}, "values": {"sites": {"Ti": {"Vzz_1e21_V_per_m2": 0.46, "asymmetry": 0.4, "Vzz_axis": "at right angles to c", "isotope": "49Ti", "quadrupole_coupling_size_MHz": 2.77, "highest_NQR_line_MHz": 0.584}, "Ta1": {"Vzz_1e21_V_per_m2": 2.39, "asymmetry": 0.61, "isotope": "181Ta", "quadrupole_coupling_size_MHz": 183, "highest_NQR_line_MHz": 37.7}, "Ta2": {"Vzz_1e21_V_per_m2": -3.65, "asymmetry": 0.34, "isotope": "181Ta", "quadrupole_coupling_size_MHz": 280, "highest_NQR_line_MHz": 59.2}, "Ta3": {"Vzz_1e21_V_per_m2": 1.15, "asymmetry": 0.04, "isotope": "181Ta", "quadrupole_coupling_size_MHz": 88.2, "highest_NQR_line_MHz": 18.9}}}, "ground_state": {"method": "r²SCAN", "program": "dft", "energy_above_hull_meV_per_atom": 51, "magnetic_order": "antiferromagnetic"}, "notes_on_the_results": {"notes": ["At Ta1, Ta2 and Ta3, a coarser mesh of k-points may change the gradient by up to a quarter, or by 0.04 × 10²¹ V/m² where it is small.", "The remaining notes are on the crystal's structure and ground state.", "In its magnetic order, a distortion strains the crystal by up to 0.5%, which is averaged out in the structure that is given."]}, "run_times": {"this_property": ["r²SCAN single point with electric field gradients, 2 runs (14 atoms, spin-polarised): 42 s (432 k-points) and 51 s (720 k-points) on 16 vCPUs (AMD EPYC)."]}}